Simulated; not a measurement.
{"formula": "SrAg2V4O12", "space_group": "P4/nbm", "property": "vacancy", "of": {"defect": "Ag vacancy", "charge": 0}, "method": {"name": "r²SCAN supercell, relaxed in a fixed cell", "program": "dft", "known_error": "In 25 pure metals the vacancy's energy was 0.3 eV from the measured one on average and up to 1.1 eV off, and five vacancies other than O's in compounds with a gap were 0.2 to 1.1 eV too low; no alloy or metallic compound was checked, and of magnetic compounds only two oxides, whose O vacancies were 0.3 and 0.9 eV too high."}, "notes": ["It is in a supercell of 76 atoms that repeats every 10.0 Å.", "In the compound the chemical potential of Ag is at most its element's, and wherever it is lower, the vacancy costs less by as much.", "Only the neutral defect was calculated, though in a crystal with a gap a charged one may cost less.", "The remaining notes are on the crystal's structure and ground state.", "r²SCAN puts Cu's and Ag's filled d levels too high, so such a compound's gap is typically 0.8 to 1.5 eV too narrow, and can close."], "caution": "Some of these results are doubtful; see the notes after them.", "values": {"formation_energy_with_its_atom_put_in_its_element_eV": 1.42, "the_same_with_no_atom_moved_eV": 1.76, "element_as": "fcc Ag (space group Fm-3m)", "change_of_net_moment_muB": 1.0}, "structure": {"origin_choice": 2, "cell": {"a": 10.543, "c": 4.976}, "sites": [["Ag", "4e", 0, 0, 0], ["Sr", "2a", 0.25, 0.25, 0], ["V", "8l", 0.5332, 0.25, 0.5], ["O", "8m", 0.1336, 0.8664, 0.3458], ["O", "16n", 0.0529, 0.1796, 0.2652]], "relaxed_in": "r²SCAN", "starting_structure": "a calculated one from the Materials Project"}, "ground_state": {"method": "r²SCAN", "program": "dft", "energy_above_hull_meV_per_atom": 0, "magnetic_order": "none"}, "notes_on_the_results": {"notes": ["In the unrelaxed cell, electrons or holes crowd the bands, for which our own rough estimate has taken 0.15 eV off. Without such corrections, relaxing gains 0.45 eV.", "Relaxing moves the nearest atoms: 6 O by 0.05 to 0.22 Å outwards.", "The crystal's gap in r²SCAN is 2.18 eV, and the vacancy leaves 1.0 holes in the valence band or near it. Electrons or holes crowd the band of so small a cell, and an estimate of that, 0.06 eV, has been taken off the energy.", "Many real oxides, nitrides and halides trap a hole on one or two anions beside a cation's vacancy, and a functional without exact exchange tends to spread it. So such a vacancy's empty levels may lie much deeper in the gap, and nothing here shows that it is a shallow acceptor.", "A learned potential (PET-OMat) gave DFT its first guess, and found no other low minimum by pushing the atoms around this vacancy."]}, "run_times": {"this_property": ["The learned potential PET-OMat, relaxations of a supercell with a vacancy (75 atoms, 1 defect position): 2.5 min on 16 vCPUs (AMD EPYC).", "r²SCAN relaxation in a fixed cell, 3 runs (8 k-points): from 29 s (76 atoms, 5 steps) to 88 s (75 atoms, spin-polarised, 6 steps) on 16 vCPUs (AMD EPYC), summing to 2.5 min.", "r²SCAN single point, 4 runs (75 atoms, spin-polarised): from 33 s (8 k-points) to 70 s (3×3×3 k-mesh) on 16 vCPUs (AMD EPYC), summing to 3.2 min.", "r²SCAN single point, 2 runs (38 atoms): 19 s (16 k-points) and 30 s (54 k-points) on 4 vCPUs (AMD EPYC).", "Together these used 2.2 vCPU-hours.", "Its runs, timed or not, include those on the perfect crystal, but not any shared ones behind its element's energy."]}}